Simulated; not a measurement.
{"material": "In(101) on TiO₂(110) (brookite structure)", "family": "metal films on oxides and halides", "design": {"metal": "In(101)", "substrate": "brookite-TiO2(110)"}, "interface": "In(101) on TiO₂(110) (brookite structure)", "metal_structure": "body-centred tetragonal", "model": "A clean film on a clean face, at 0 K. It is strained to a common cell with at least six of its atoms to a layer, and never to a smaller one or a multiple of that, even where the two lattices match, so it usually meets the face at many different sites. The work of adhesion is the work to part them, or twice the metal's surface energy if that is less. The contact angle follows from it by the Young–Dupré equation.", "method": "r²SCAN+rVV10 with PAW at 450 eV, in the DFT code. The learned potential PET-MAD searched for the face's reconstruction and the film's placing, and DFT relaxed the lowest that it found, with the ceramic's lower half held and the film's outer layers rigid. There is no dipole correction. Each material's crystal and surface energy, and an insulator's band edges, were calculated once beforehand, and aren't among this design's timed runs.", "check_against_measurements": {"summary": "The work of adhesion was compared with published wetting, mostly read at second hand (Harding 1970, Ogino 1973, Li 1992, Gladkikh 2015, and others). Nearly all is of liquid drops, whose works were divided by 0.78, the median ratio of the liquids' measured tensions to the calculated surface energies. On 46 pairs, changes were 0.73 J/m² off, against 0.84 for predicting none, but changes of substrate alone were no better than predicting none, and Fe, Co and Ni on silica came out about 1 J/m² too low. So the least change is supported only for a change of metal. A single contact angle, fitted to all pairs, does better, at 0.60. Pairs that reacted in the laboratory were left out, though some are allowed here, such as Ti on MgO. The angle was not scored, and the height and the barrier are unchecked. Three pairs that were found later, on Y₂O₃ and BaTiO₃, were missed by 0.4 to 0.6 J/m², and leave those figures nearly as they are. Only 16 of the listed crystals were compared, so the rest are unchecked, as are films of Sb, Bi and compounds.", "properties": {"work of adhesion": {"bar": "missed, with an error in a change of 0.73 J/m² where at most 0.45 was allowed, and 73% of signs right where 80% were needed", "least_change_taken_as_resolved": "0.8 J/m²"}}, "failed": {"a work of adhesion's change between two substrates": "an error in a change of 0.68 J/m², against a bar of 0.45 and 0.60 for predicting no change"}}, "warnings": ["A barrier below about 1 eV may be no barrier at all, since r²SCAN's Fermi level stops near its own conduction edge, which lies up to 0.8 eV below HSE06's.", "There is no Hubbard U, and no spin unless the metal is a magnet, so electrons that pass to the oxide's cations are poorly described."], "work_of_adhesion_J_per_m2": 0.58, "work_to_part_J_per_m2": 0.58, "work_to_part_before_sides_relax_J_per_m2": 0.82, "work_to_part_by_PET_MAD_J_per_m2": 0.38, "given_back_as_sides_relax_J_per_m2": {"film": 0.07, "ceramic": 0.16}, "contact_angle_degrees": 83, "metal_surface_energy_J_per_m2": 0.52, "ceramic_surface_energy_mean_of_both_faces_J_per_m2": 1.28, "first_layer_above_highest_ceramic_atom_angstrom": 2.2, "first_layer_to_nearest_ceramic_atom": {"In–Ti": {"least_angstrom": 3.29, "mean_angstrom": 3.61, "film_atoms": 6, "film_atoms_near_the_least": 3, "near_means_within_angstrom": 0.35}, "In–O": {"least_angstrom": 2.27, "mean_angstrom": 2.95, "film_atoms": 6, "film_atoms_near_the_least": 2, "near_means_within_angstrom": 0.35}}, "in_the_top_angstrom_of_a_cell_of_the_bare_face": "7 O and 2 Ti", "area_angstrom2": 57.2, "film_principal_strains": [0.0495, -0.0442], "angle_as_laid_between_film_shortest_in_plane_bond_and_face_shortest_repeat_degrees": 32.7, "k_mesh": [5, 3, 1], "electron_barrier_with_HSE06_edges_eV": 0.34, "ceramic_HSE06_gap_on_its_mesh_eV": 3.87, "barrier_range_over_the_middle_atoms_eV": 1.35, "barrier_definition": "The bulk's HSE06 conduction edge, lined up on the electrostatic potential at the slab's middle atoms, less the slab's r²SCAN+rVV10 Fermi level. The range is the span of those atoms' line-ups. That span is between single sites of a thin, relaxed slab, and isn't the mean's error. In 173 test designs the innermost atoms alone moved the mean by at most about 0.25 eV.", "bulk_HSE06_and_r2SCAN_edges_seconds_on_16_CPUs": 169, "crystals": ["TiO₂ is indexed in Pbca, with a = 5.121 Å, b = 9.170 Å, c = 5.443 Å, as DFT relaxed it. It started from the Crystallography Open Database's entry 9009087, which PET-MAD relaxed first."], "structure_relaxed_by_PET_MAD": {"cell_angstrom": [[0.0, 5.443, 0.0], [-10.503, 0.0, 0.0], [0.0, 0.0, 29.621]], "elements": ["Ti", "O", "O", "O", "Ti", "O", "O", "Ti", "O", "O", "O", "Ti", "Ti", "O", "O", "O", "Ti", "O", "O", "Ti", "O", "O", "O", "Ti", "Ti", "O", "O", "O", "Ti", "O", "O", "Ti", "O", "O", "O", "Ti", "Ti", "O", "O", "O", "Ti", "O", "O", "Ti", "O", "O", "O", "Ti", "In", "In", "In", "In", "In", "In", "In", "In", "In", "In", "In", "In", "In", "In", "In", "In", "In", "In", "In", "In", "In", "In", "In", "In"], "positions_angstrom": [[-10.172, 2.935, 6.616], [-6.05, 1.974, 5.5], [-0.985, 3.722, 5.784], [-8.752, 4.314, 5.97], [-4.798, 0.796, 6.253], [-8.629, 1.864, 6.11], [-3.241, 5.202, 6.058], [-7.122, 3.183, 6.277], [-3.63, 2.246, 6.528], [-0.433, 0.994, 6.458], [-6.075, 4.71, 6.454], [-1.69, 5.083, 6.922], [-9.16, 0.308, 7.065], [-5.045, 0.899, 8.089], [-10.273, 4.433, 7.96], [-7.306, 3.223, 8.161], [-3.476, 2.324, 8.275], [-7.833, 0.509, 8.415], [-1.94, 3.429, 8.383], [-6.151, 4.905, 8.569], [-2.271, 0.665, 8.569], [-9.879, 2.006, 8.496], [-4.76, 3.627, 8.73], [-0.387, 3.238, 9.452], [-8.133, 2.206, 9.537], [-3.765, 1.813, 10.288], [-9.15, 3.414, 10.555], [-6.25, 4.748, 10.459], [-2.363, 0.546, 10.397], [-6.568, 1.994, 10.633], [-0.701, 4.917, 10.624], [-5.03, 3.104, 10.723], [-1.2, 2.182, 10.859], [-8.714, 0.97, 11.076], [-3.474, 4.557, 10.954], [-9.88, 5.107, 11.925], [-6.877, 0.31, 11.967], [-2.503, 0.778, 12.627], [-8.061, 4.436, 12.58], [-4.9, 3.218, 12.504], [-1.412, 2.231, 12.724], [-5.355, 0.285, 13.03], [-10.367, 3.575, 12.95], [-3.747, 4.659, 12.788], [-10.285, 1.124, 13.042], [-7.528, 1.706, 13.28], [-2.435, 3.534, 13.553], [-8.872, 2.496, 12.397], [-11.799, 3.95, 15.777], [-13.408, 6.561, 16.184], [-15.395, 3.854, 16.226], [-16.618, 6.707, 15.026], [-18.677, 4.218, 15.992], [-9.888, 6.84, 15.986], [-11.6, 7.465, 18.752], [-13.365, 4.691, 18.777], [-15.178, 7.428, 18.771], [-16.963, 4.8, 18.782], [-18.582, 7.487, 18.638], [-9.904, 4.758, 18.751], [-10.136, 8.459, 21.422], [-11.887, 5.738, 21.422], [-13.637, 8.459, 21.422], [-15.388, 5.738, 21.422], [-17.138, 8.459, 21.422], [-18.889, 5.738, 21.422], [-12.057, 3.835, 24.121], [-13.807, 6.557, 24.121], [-15.558, 3.835, 24.121], [-17.308, 6.557, 24.121], [-19.059, 3.835, 24.121], [-10.306, 6.557, 24.121]]}, "structure_relaxed_by_DFT": {"cell_angstrom": [[0.0, 5.443, 0.0], [-10.503, 0.0, 0.0], [0.0, 0.0, 29.621]], "elements": ["Ti", "O", "O", "O", "Ti", "O", "O", "Ti", "O", "O", "O", "Ti", "Ti", "O", "O", "O", "Ti", "O", "O", "Ti", "O", "O", "O", "Ti", "Ti", "O", "O", "O", "Ti", "O", "O", "Ti", "O", "O", "O", "Ti", "Ti", "O", "O", "O", "Ti", "O", "O", "Ti", "O", "O", "O", "Ti", "In", "In", "In", "In", "In", "In", "In", "In", "In", "In", "In", "In", "In", "In", "In", "In", "In", "In", "In", "In", "In", "In", "In", "In"], "positions_angstrom": [[-10.172, 2.935, 6.616], [-6.05, 1.974, 5.5], [-0.985, 3.722, 5.784], [-8.752, 4.314, 5.97], [-4.798, 0.796, 6.253], [-8.629, 1.864, 6.11], [-3.241, 5.202, 6.058], [-7.122, 3.183, 6.277], [-3.63, 2.246, 6.528], [-0.433, 0.994, 6.458], [-6.075, 4.71, 6.454], [-1.69, 5.083, 6.922], [-9.16, 0.308, 7.065], [-5.045, 0.899, 8.089], [-10.273, 4.433, 7.96], [-7.306, 3.223, 8.161], [-3.476, 2.324, 8.275], [-7.833, 0.509, 8.415], [-1.94, 3.429, 8.383], [-6.151, 4.905, 8.569], [-2.271, 0.665, 8.569], [-9.879, 2.006, 8.496], [-4.76, 3.627, 8.73], [-0.387, 3.238, 9.452], [-8.133, 2.206, 9.537], [-3.751, 1.833, 10.276], [-9.166, 3.46, 10.521], [-6.256, 4.762, 10.436], [-2.371, 0.54, 10.416], [-6.546, 2.006, 10.601], [-0.732, 4.919, 10.602], [-5.026, 3.113, 10.73], [-1.187, 2.185, 10.84], [-8.726, 0.983, 11.025], [-3.512, 4.576, 10.943], [-9.86, 5.096, 11.878], [-6.878, 0.338, 11.952], [-2.514, 0.783, 12.588], [-8.066, 4.465, 12.564], [-4.905, 3.217, 12.508], [-1.414, 2.248, 12.715], [-5.375, 0.296, 13.02], [-10.397, 3.583, 12.935], [-3.772, 4.687, 12.786], [-10.284, 1.119, 13.008], [-7.522, 1.748, 13.209], [-2.447, 3.56, 13.517], [-8.906, 2.499, 12.337], [-11.753, 4.052, 15.633], [-13.476, 6.704, 16.007], [-15.289, 3.91, 16.031], [-16.735, 6.757, 15.03], [-18.648, 4.167, 15.796], [-9.947, 6.802, 15.797], [-11.622, 7.575, 18.51], [-13.365, 4.802, 18.542], [-15.243, 7.522, 18.573], [-16.971, 4.902, 18.498], [-18.631, 7.588, 18.437], [-9.914, 4.85, 18.513], [-9.962, 8.492, 21.142], [-11.713, 5.77, 21.142], [-13.463, 8.492, 21.142], [-15.214, 5.77, 21.142], [-16.964, 8.492, 21.142], [-18.715, 5.77, 21.142], [-11.883, 3.867, 23.841], [-13.633, 6.589, 23.841], [-15.384, 3.867, 23.841], [-17.134, 6.589, 23.841], [-18.885, 3.867, 23.841], [-10.132, 6.589, 23.841]]}, "run_times": ["search of a film's placings with PET-MAD (72 atoms): 74 s on 16 vCPUs (AMD EPYC).", "r²SCAN+rVV10 relaxation of a slab, 5 runs (24 to 72 atoms): 60 to 217 s each on 16 vCPUs (AMD EPYC, Intel Xeon).", "r²SCAN+rVV10 levels of a slab (72 atoms): 38 s on 16 vCPUs (AMD EPYC)."]}